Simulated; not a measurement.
{"material": "amorphous Ti₅₀Zr₃₅Ta₁₅ oxide", "nominal_atomic_percent": {"O": 67.48, "Ta": 4.88, "Ti": 16.26, "Zr": 11.38}, "how_its_cells_were_made": "The learned potential PET-MAD-S 1.6 cooled 6 melts of about 100 atoms (starting temperature 3500 to 4200 K) at 77 to 230 K/ps, with its pressure corrected to DFT's, to 45% of their starting temperature, and then to 300 K in a few ps. VASP, in r²SCAN+rVV10 without spin, then relaxed each glass's atoms and volume at 0 K. Springs kept the hot anions from pairing. So fast a quench leaves more disorder than a real glass has, and the composition may really crystallise or unmix.", "cell": "Number 1 of 6. One cell's values scatter about the glass's.", "atoms_in_the_cell": {"O": 66, "Ta": 4, "Ti": 16, "Zr": 12}, "structure": {"method": "A learned potential's quench, last relaxed in r²SCAN+rVV10 by our DFT code.", "cubic_cell_side_angstrom": 10.39, "positions_angstrom": {"O": [[1.14, 8.42, 1.89], [6.58, 0.19, 2.18], [9.19, 4.54, 8.27], [8.48, 7.01, 6.18], [0.34, 8.02, 5.71], [0.67, 10.1, 10.01], [7.67, 3.74, 4.1], [5.16, 0.17, 7.22], [0.04, 0.15, 6.32], [1.09, 2.76, 5.47], [3.73, 2.37, 7.79], [6.77, 7.03, 10.15], [0.15, 3.44, 2.99], [3.78, 6.42, 2.43], [8.61, 1.16, 4.04], [3.46, 4.55, 0.81], [4.95, 8.37, 8.61], [4.82, 3.76, 5.05], [5.84, 8.88, 4.92], [3.26, 1.23, 4.31], [7.82, 9.83, 5.98], [2.5, 0.41, 6.6], [6.42, 2.38, 6.7], [2.82, 9.96, 8.91], [2.56, 7.76, 7.23], [6.04, 4.88, 1.5], [1.4, 4.51, 8.75], [8.89, 2.6, 6.61], [7.67, 2.2, 9.36], [8.76, 6.1, 3.29], [1.77, 1.13, 1.75], [1.62, 5.2, 6.07], [8.97, 8.67, 3.38], [3.53, 6.16, 9.45], [4.37, 0.73, 0.89], [10.28, 8.94, 8.16], [6.8, 4.65, 9.0], [6.15, 6.04, 3.9], [7.67, 8.55, 8.0], [2.59, 4.19, 3.51], [0.8, 10.25, 3.78], [8.63, 9.34, 0.26], [2.66, 8.38, 4.29], [4.34, 4.84, 7.47], [9.47, 7.05, 1.12], [9.34, 6.88, 9.08], [5.12, 2.87, 9.91], [6.12, 8.0, 2.03], [9.71, 4.72, 5.45], [3.96, 9.64, 2.81], [2.55, 2.33, 10.14], [0.62, 1.74, 8.42], [3.83, 8.16, 0.46], [1.38, 7.29, 9.96], [0.96, 6.32, 3.85], [5.9, 7.04, 6.85], [7.09, 4.89, 6.51], [9.54, 1.34, 1.07], [4.36, 2.78, 2.41], [1.26, 5.41, 1.32], [8.58, 4.64, 0.79], [7.36, 2.51, 1.51], [0.28, 3.3, 0.46], [3.89, 6.36, 5.08], [5.98, 1.24, 4.42], [6.11, 10.18, 9.83]], "Ta": [[1.39, 0.93, 5.2], [1.98, 7.11, 5.56], [6.17, 8.95, 6.9], [4.81, 0.97, 2.68]], "Ti": [[7.6, 3.24, 7.82], [8.16, 5.48, 4.96], [5.18, 5.36, 6.1], [1.12, 0.02, 7.98], [10.08, 8.42, 10.06], [0.96, 4.52, 4.33], [9.28, 8.73, 6.61], [0.82, 1.45, 0.02], [3.18, 8.0, 8.93], [10.16, 7.42, 2.8], [5.64, 8.43, 0.09], [2.03, 9.81, 2.58], [9.19, 3.08, 1.74], [6.6, 3.66, 0.17], [7.65, 2.29, 5.09], [2.8, 6.39, 0.8]], "Zr": [[7.35, 6.4, 1.78], [4.6, 7.8, 3.66], [4.31, 0.94, 9.27], [0.29, 3.76, 7.18], [7.61, 6.38, 8.11], [2.1, 3.34, 1.71], [7.53, 9.89, 3.9], [4.66, 4.65, 3.16], [7.66, 0.68, 0.43], [10.35, 5.38, 10.08], [3.43, 4.06, 9.11], [4.5, 1.81, 6.0]]}}, "density": {"method": "The volume that VASP's r²SCAN+rVV10 gave after the learned potential's quench.", "known_error": "It was 4% from the measured density (root mean square) in 45 oxide glasses and dense films.", "g_per_cm3": 5.39}, "thermal_conductivity": {"method": "Calculated by the harmonic theory of Allen and Feldman, in r²SCAN+rVV10 without spin, by our plane-wave PAW DFT code. That relaxed the cell's atoms again at its volume, to 0.003 eV/Å, and found its force constants by perturbation theory, at 500 eV and Γ. They were interpolated to 4×4×4 wavevectors, with the long-ranged forces of the Born charges. A mode's diffusivity sums its couplings to the others by the heat flux, and we gave that sum's delta function a Gaussian's standard deviation of 1.2 meV, which is four spacings of the lower half of the modes. The modes have Bose–Einstein statistics, and the structure is frozen at every temperature. Anharmonicity, the long free paths of sound waves, any electrons' heat and a film's interfaces are left out.", "known_error": "It usually reads low, and it failed its check on films. For about 55 bulk oxide glasses at room temperature, it gave a median 0.8 of the measured value, and 0.65 to 1.1 for eight in ten. About a quarter of those were measured as diffusivities, which we multiplied by our own heat capacities. For 19 oxide and nitride films the median was 0.8 too, but that range was 0.5 to 1.6, and it predicted the changes between one laboratory's films no better than assuming none. In–Zn and In–Ga–Zn oxides read 0.45 to 0.75, and no oxide of Hf or Zr could be checked. Other temperatures are nearly unchecked, and the cold values can be much lower still, as Si₃N₄'s was at 100 K.", "at_300_k_w_per_m_k": 1.11, "along_x_y_and_z_at_300_k_w_per_m_k": [1.04, 1.15, 1.14], "by_temperature_w_per_m_k": {"100 K": 0.503, "150 K": 0.737, "200 K": 0.907, "250 K": 1.03, "300 K": 1.11, "400 K": 1.22, "500 K": 1.28, "600 K": 1.32}}, "dielectric_response": {"method": "Perturbation theory in r²SCAN+rVV10 by our DFT code, on a shifted 2×2×2 mesh, with the ions' part from the harmonic modes at Γ. One soft mode can dominate that part in a cell.", "known_error": "These weren't themselves checked against measurements. In 356 oxide cells both constants were a median 2% above those of a method in VASP, whose static constant erred by about 25% against measured oxides. That one was 1.6 to 1.8 times too high for five of nine films with much La or Zr, and only 0.4 to 0.6 of the four highest measured constants, those of Nb₂O₅, SrTa₂O₆, LaLuO₃ and a bismuth borate.", "electronic_dielectric_constant": 5.37, "static_dielectric_constant": 32.4, "mean_born_charges_e": {"O": -2.64, "Ta": 6.33, "Ti": 5.16, "Zr": 5.54}}, "notes_on_the_results": {"remarks": ["1 of the 6 melts showed Bragg peaks at first, and ended amorphous only when cooled again, faster."]}, "run_times": ["r²SCAN+rVV10 relaxation, perturbation theory with a field and Allen–Feldman sums in our DFT code (98 atoms): 360 s on 16 vCPUs (AMD EPYC)."]}